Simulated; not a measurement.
{"formula": "AgVTeO5", "space_group": "P2_1/c", "property": "refractive index and optical absorption", "method": {"name": "r²SCAN by independent particles, moved to HSE06's gap, without excitons, local fields, phonons or spin–orbit coupling", "program": "dft", "known_error": "In our tests on 54 crystals with direct gaps over 1.2 eV, it missed the refractive index measured below the gap by 3% on average, while Abbe numbers were about a quarter too high, and absorption near the edge was often only half the measured."}, "notes": ["If p, d or f levels of Te form a band edge, spin–orbit coupling mixes them, which can brighten a weak or forbidden transition, though not one that parity forbids.", "The onsets share the error of HSE06's gap. In our tests on 25 oxides of early transition metals to which it gave 2 to 4 eV, HSE06 missed the measured gap, mostly an edge of absorption, by 0.4 eV on average, and was usually too wide.", "Coordinates of k are in the reciprocal axes of the conventional cell.", "The remaining notes are on the crystal's structure and ground state.", "r²SCAN puts Cu's and Ag's filled d levels too high, so such a compound's gap is typically 0.8 to 1.5 eV too narrow, and can close."], "caution": "Some of these results are doubtful; see the notes after them.", "structure": {"cell": {"a": 5.73, "b": 11.64, "c": 6.83, "beta": 102.21}, "sites": [["Ag", "4e", 0.1982, 0.2181, 0.1971], ["V", "4e", 0.3199, 0.6221, 0.5854], ["Te", "4e", 0.2436, 0.5602, 0.101], ["O", "4e", 0.1246, 0.0895, 0.5164], ["O", "4e", 0.1367, 0.7113, 0.6685], ["O", "4e", 0.1601, 0.5503, 0.3593], ["O", "4e", 0.4363, 0.5216, 0.7762], ["O", "4e", 0.4605, 0.1963, 0.9761]], "relaxed_in": "r²SCAN", "starting_structure": "a calculated one from the Materials Project"}, "values": {"refractive_index_at_long_wavelengths": 2.18, "electronic_permittivity": 4.75, "refractive_index_at_589_nm": 2.26, "refractive_index_at_589_nm_by_polarisation": {"nearly perpendicular to the ab plane": 2.21, "along b": 2.21, "at 7° from a": 2.35}, "birefringence_at_long_wavelengths": 0.133, "birefringence_at_589_nm": 0.15, "abbe_number": 20, "onset_of_direct_absorption_at_1_per_μm_eV": 3.98, "onset_above_band_gap_eV": 0.15, "onset_of_direct_absorption_at_10_per_μm_eV": 4.15, "direct_absorption_at_589_nm_per_μm": 0, "efficiency_of_an_ideal_solar_cell_0.5_μm_thick_by_direct_absorption_percent": 0.0}, "ground_state": {"method": "r²SCAN", "program": "dft", "energy_above_hull_meV_per_atom": 0, "magnetic_order": "none"}, "notes_on_the_results": {"notes": ["Every transition is moved up by 1.23 eV, which makes the least direct gap 3.95 eV, as in HSE06. The band gap in HSE06 is 3.84 eV, and without phonons nothing is absorbed between the two.", "The transition across r²SCAN's least direct gap, at a point near k = (0.19, 0, 0.33), is weak: its Kane energy 2|p|²/m is 0.02 eV, as a mean over polarisations. The first transition at that point whose mean Kane energy is 1 eV or more lies 0.65 eV higher.", "The polarisations' onsets lie close together: their spread, from where one reaches 1 per μm to where all do, is 0.06 eV.", "Up to 11 eV, the mean ε₂, smoothed by 0.1 eV, has a peak of 6.1 at 6.5 eV.", "Spin–orbit coupling, which is left out, narrows the least direct gap by 0.06 eV, and may move the onsets by as much."]}, "run_times": {"this_property": ["HSE06 single point with band energies (32 atoms, 24 k-points, bands at 7 k-points): 72 s on 16 vCPUs (AMD EPYC).", "r²SCAN single point with independent-particle optics, 2 runs (32 atoms, 40 k-points): 22 s (1 k-point for the optics, 70 empty bands) and 7.6 min (116 empty bands, k·p interpolation between the k-points) on 16 vCPUs (AMD EPYC).", "Together these used 2.4 vCPU-hours."]}}